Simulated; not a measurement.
{"material": "amorphous Ge₃₁As₂₆S₂₃Se₂₀", "family": "selector and phase-change alloys", "design": {"base": "As", "second": "Ge", "second_percent": 31, "third": "S", "third_percent": 23, "fourth": "Se", "fourth_percent": 20}, "nominal_atomic_percent": {"As": 26.0, "Ge": 31.0, "S": 23.0, "Se": 20.0}, "method": "One cell of this glass, which learned potentials quenched from the melt and DFT then relaxed. One cell's values scatter about the glass's. The melts were cooled under a load, which was chosen to bring six trial glasses near their measured densities. So fast a quench leaves more disorder than a real glass has, and the composition may really crystallise or unmix. VASP then calculated the cells in r²SCAN+rVV10 at one k-point, without spin. A cell counts as relaxed if no force is over 0.15 eV/Å. A learned potential proposes how the ions follow a strain or a field, and directions in which it slides are pinned. That can leave one cell's modulus a fifth too high. The moduli are Voigt's averages, an upper bound. Neighbours are counted within 0.4 Å of the sum of their covalent radii but not across four-membered rings, and their means are over the atoms. The mean bond length averages each kind of bond's median. The formation energy is from the elements' crystals and molecules, whose runs had their own cutoff and k-meshes, with no correction. The electrons' responses are plain r²SCAN's. The spectrum is of independent electrons on a finer mesh, with the empty bands raised by HSE06's shift. Tauc's line is fitted where α is 100,000 to 400,000 per cm. The index is at 1550 nm, from that spectrum alone. The index leaves out the defects' absorption, below the Tauc gap or under 0.25 eV in r²SCAN. A nearly gapless cell's index can be a fifth from the others'.", "check_against_measurements": {"summary": "Against measurements on chalcogenide films and glasses, this method's mean error, and its root-mean-square error in a change, were: density 3% low and 4% (32 cases, and 1 with no value); Young's modulus 14% low and 20% (32 cases); index 7% high and 11% (18 cases); dielectric constant κ 4% high and 24% (8 cases, and 2 with no value); Tauc gap 22% low and 29% (27 cases). Over amorphous materials of all sorts, they were 1% high and 2% for 50 bond lengths, and 1% high and 13% for 53 coordination numbers. Between like materials the Tauc gap did no better than predicting no change. There were too few cases to judge dielectric constant κ. No formation energy or thermal conductivity was compared.", "properties": {"density": {"bar": "met", "least_change_taken_as_resolved": "10%"}, "Young's modulus": {"bar": "missed, with an error in a change of 20%, against a bar of 13% and 44% for predicting no change", "least_change_taken_as_resolved": "22%"}, "refractive index": {"bar": "missed, with an error in a change of 11%, against a bar of 3.5% and 22% for predicting no change", "least_change_taken_as_resolved": "13%"}, "mean bond length": {"bar": "missed, with an error in a change of 2.7% among films, against a bar of 2% and 22% for predicting no change", "least_change_taken_as_resolved": "4%"}, "mean coordination number": {"bar": "missed, with an error in a change of 13% (15% among films), against a bar of 10% and 69% for predicting no change", "least_change_taken_as_resolved": "17%"}}, "failed": {"Tauc gap, between like materials": "an error in a change of 29%, against a bar of 9% and 24% for predicting no change"}}, "atoms_in_the_cell": {"As": 26, "Ge": 31, "S": 23, "Se": 20}, "density_g_per_cm3": 4.077, "youngs_modulus_gpa": 30.85, "mean_coordination": 2.82, "mean_bond_length_angstrom": 2.386, "formation_energy_ev_per_atom": -0.113, "static_dielectric_constant": 11.532, "refractive_index": 3.007, "tauc_gap_ev": 1.15, "bulk_modulus_gpa": 21.086, "shear_modulus_gpa": 12.279, "electronic_dielectric_constant": 8.41, "hse06_gap_between_levels_at_gamma_ev": 1.279, "failures": [], "structure_from_the_learned_potential": {"cubic_cell_side_angstrom": 13.803, "positions_angstrom": {"As": [[12.102, 9.309, 1.82], [0.365, 11.086, 6.946], [5.602, 9.213, 9.122], [4.24, 2.023, 10.241], [10.264, 12.637, 0.182], [6.311, 9.279, 12.616], [0.592, 2.793, 3.754], [0.676, 0.56, 4.844], [3.962, 12.301, 3.169], [8.309, 0.269, 0.732], [11.276, 1.798, 11.909], [11.05, 13.138, 11.616], [1.757, 1.726, 10.762], [4.255, 9.485, 11.245], [8.175, 3.73, 5.675], [8.099, 11.065, 10.622], [2.931, 2.438, 3.049], [7.56, 0.526, 12.137], [8.984, 13.33, 10.36], [10.844, 7.455, 0.732], [9.99, 10.717, 1.818], [6.41, 11.549, 8.864], [9.026, 9.076, 0.279], [12.723, 3.814, 8.631], [12.496, 9.206, 7.043], [3.745, 8.871, 7.548]], "Ge": [[12.446, 0.043, 6.152], [13.427, 5.449, 3.434], [6.177, 3.462, 4.267], [12.258, 6.0, 9.62], [12.781, 8.443, 9.405], [5.028, 0.183, 11.729], [3.929, 4.537, 3.915], [0.791, 11.247, 0.523], [8.881, 2.55, 11.819], [6.368, 4.532, 0.457], [7.747, 7.805, 8.681], [13.163, 13.03, 3.293], [2.26, 5.398, 0.941], [1.245, 3.841, 5.83], [9.923, 6.606, 2.818], [7.268, 6.095, 6.775], [9.211, 1.483, 5.343], [9.349, 5.42, 10.165], [4.619, 11.834, 10.531], [2.872, 4.834, 11.452], [9.263, 2.535, 1.69], [6.007, 13.662, 5.377], [4.82, 10.305, 5.833], [7.276, 8.639, 4.228], [12.274, 13.765, 1.069], [2.013, 10.381, 8.646], [7.218, 8.252, 1.752], [9.474, 9.581, 9.211], [1.29, 3.327, 9.01], [6.652, 2.772, 7.612], [4.262, 12.006, 0.725]], "S": [[8.516, 4.228, 13.2], [11.112, 9.222, 10.701], [2.793, 10.535, 13.629], [2.825, 6.514, 12.858], [1.896, 2.211, 7.176], [11.706, 12.187, 4.795], [13.068, 9.775, 13.632], [6.145, 12.942, 3.286], [3.76, 6.179, 2.404], [4.789, 3.675, 11.67], [7.094, 10.333, 5.699], [2.661, 12.356, 9.581], [5.085, 1.904, 5.593], [7.633, 6.727, 10.691], [8.801, 3.296, 9.695], [2.811, 5.39, 5.637], [11.107, 5.557, 11.524], [9.497, 8.099, 4.485], [5.397, 8.075, 0.493], [4.047, 0.302, 13.717], [1.196, 3.481, 12.057], [5.683, 4.894, 7.801], [11.032, 1.682, 6.677]], "Se": [[13.17, 12.859, 8.193], [2.504, 5.394, 9.225], [2.546, 3.035, 0.808], [9.788, 0.594, 3.244], [13.197, 5.051, 6.643], [11.82, 2.227, 0.457], [0.873, 11.232, 2.88], [13.748, 5.93, 1.082], [8.039, 13.576, 6.555], [5.718, 7.14, 5.21], [6.455, 11.402, 13.771], [10.472, 10.448, 7.227], [0.359, 13.41, 13.479], [6.435, 2.527, 2.055], [11.06, 4.715, 3.571], [1.031, 9.065, 10.403], [4.247, 12.535, 6.477], [7.636, 5.924, 2.302], [10.307, 6.208, 8.131], [4.037, 9.915, 3.635]]}}, "structure_relaxed_by_dft": {"cubic_cell_side_angstrom": 13.845, "positions_angstrom": {"As": [[12.115, 9.32, 1.873], [0.403, 11.126, 6.923], [5.637, 9.202, 9.164], [4.196, 1.978, 10.336], [10.293, 12.431, 0.113], [6.349, 9.321, 12.695], [0.64, 2.795, 3.765], [0.639, 0.517, 4.747], [3.895, 12.372, 3.173], [8.514, 0.181, 0.819], [11.264, 1.978, 11.734], [11.129, 13.643, 10.981], [1.668, 1.689, 10.87], [4.301, 9.525, 11.296], [8.293, 3.789, 5.495], [8.163, 11.146, 10.717], [2.999, 2.437, 3.042], [7.655, 0.529, 12.232], [8.811, 13.481, 10.246], [10.79, 7.496, 0.78], [10.028, 10.819, 2.042], [6.483, 11.522, 8.931], [9.048, 9.208, 0.433], [12.713, 3.823, 8.663], [12.538, 9.246, 7.056], [3.79, 8.944, 7.553]], "Ge": [[12.48, 0.036, 6.118], [13.56, 5.417, 3.414], [6.24, 3.461, 4.159], [12.285, 6.049, 9.633], [12.844, 8.513, 9.417], [5.124, 0.181, 11.827], [3.988, 4.562, 3.891], [0.775, 11.233, 0.503], [8.878, 2.613, 11.819], [6.436, 4.524, 0.449], [7.843, 7.864, 8.65], [13.157, 13.015, 3.195], [2.223, 5.402, 0.939], [1.337, 3.739, 5.883], [9.938, 6.618, 2.892], [7.269, 6.099, 6.727], [9.166, 1.451, 5.323], [9.339, 5.489, 10.186], [4.683, 11.884, 10.594], [2.792, 4.823, 11.505], [9.589, 2.442, 1.683], [5.979, 13.761, 5.36], [4.85, 10.412, 5.861], [7.233, 8.647, 4.264], [12.238, 13.702, 0.979], [2.051, 10.45, 8.653], [7.21, 8.275, 1.806], [9.531, 9.662, 9.274], [1.21, 3.252, 9.073], [6.762, 2.91, 7.561], [4.237, 12.015, 0.741]], "S": [[8.566, 4.274, 13.245], [11.194, 9.277, 10.736], [2.806, 10.527, 13.669], [2.772, 6.542, 12.885], [1.831, 2.076, 7.275], [11.802, 12.161, 4.813], [13.041, 9.775, 13.695], [6.095, 12.999, 3.272], [3.566, 6.287, 2.504], [4.729, 3.667, 11.715], [7.11, 10.385, 5.696], [2.701, 12.394, 9.648], [5.092, 1.985, 5.546], [7.668, 6.829, 10.718], [8.707, 3.395, 9.688], [3.023, 5.18, 5.808], [11.116, 5.583, 11.531], [9.432, 8.063, 4.574], [5.401, 8.078, 0.515], [4.067, 0.276, 13.796], [1.111, 3.469, 12.127], [5.8, 4.944, 7.979], [11.02, 1.634, 6.659]], "Se": [[13.223, 12.888, 8.173], [2.429, 5.342, 9.26], [2.622, 3.06, 0.801], [9.887, 0.51, 3.285], [13.369, 5.047, 6.694], [11.986, 2.186, 0.787], [0.842, 11.188, 2.864], [13.71, 5.838, 1.044], [7.993, 13.595, 6.556], [5.601, 7.23, 5.233], [6.45, 11.426, 0.052], [10.522, 10.505, 7.259], [0.363, 13.371, 13.48], [6.417, 2.476, 1.989], [11.197, 4.898, 3.846], [1.111, 9.054, 10.373], [4.235, 12.636, 6.503], [7.657, 5.919, 2.341], [10.302, 6.266, 8.137], [4.03, 9.984, 3.674]]}}, "run_times": ["melt and quench on a learned NEP in LAMMPS, and an anneal on PET-MAD-S 1.6, 6 runs (100 atoms): 1,226 to 1,276 s each on 4 vCPUs (AMD EPYC).", "r²SCAN+rVV10 relaxation in VASP, 6 runs (100 atoms): 241 to 995 s each on 16 vCPUs (AMD EPYC, Intel Xeon).", "r²SCAN response to a field in VASP, 4 runs (100 atoms): 1,120 to 2,297 s each on 16 vCPUs (AMD EPYC, Intel Xeon).", "r²SCAN+rVV10 elastic constants in VASP, 6 runs (100 atoms): 672 to 1,538 s each on 16 vCPUs (AMD EPYC, Intel Xeon).", "HSE06 levels in VASP, 4 runs (100 atoms): 131 to 169 s each on 16 vCPUs (AMD EPYC, Intel Xeon).", "r²SCAN optical spectrum in VASP, 4 runs (100 atoms): 347 to 675 s each on 16 vCPUs (AMD EPYC, Intel Xeon).", "r²SCAN+rVV10 force constants in VASP, 3 runs (100 atoms): 363 to 948 s each on 16 vCPUs (AMD EPYC, Intel Xeon)."]}